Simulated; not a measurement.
{"title": "On chlorinated monoclinic HfO₂(-111), with 9.2 Cl per nm², one Hf atom takes 3 OiPr in exchange for the surface's halide", "sort": "ligand exchange", "process": "A model of a step in thermal atomic layer etching. Materials and reagents are varied systematically, so this pair needn't be a known or workable etch.", "surface": "chlorinated monoclinic HfO₂(-111), with 9.2 Cl per nm². The reacting atom is one of the top Hf atoms, chosen for its bonds to Cl. As prepared it has 4 O and 3 Cl as neighbours, of which no Cl is terminal. But the starting surface here is a rebuilt form that a search found, 0.76 eV below the prepared one in r²SCAN+rVV10, in which the Hf atom has already come out onto the surface, 3.2 Å from its site, and has 5 Cl and 1 O as neighbours. Some O and Cl have also changed sites.", "notation": "Each energy is that of its equation's right side less the left, so it's negative where energy is released. What isn't in square brackets is a gas. OiPr is isopropoxide.", "series": [{"series": "On chlorinated monoclinic HfO₂(-111), with 9.2 Cl per nm², one Hf atom takes 3 of an anionic ligand in exchange for the surface's halide", "what_changes": "the ligand", "here": "OiPr"}, {"series": "On chlorinated monoclinic HfO₂(-111), with 9.2 Cl per nm², one Hf atom takes one OiPr after another", "what_changes": "their number", "here": 3}], "method": {"slab": "The slab was cut from the bulk crystal, with 3 trilayers, of which the lowest is held. Some of the top layer's O were each exchanged for two Cl, at places that were sought with the learned potential PET-MAD and ranked in r²SCAN+rVV10. Its back has the same ending, which is held too. For this record DFT relaxed all but the 42 held atoms of the slab's 120 (Hf₃₆O₆₀Cl₂₄), in a periodic cell of 11.87 by 12.09 Å at 114° (1.31 nm²) that is 30 Å high.", "dft": "Plane-wave PAW DFT in our DFT code, with a cutoff of 570 eV (around which the plane waves fade out), the Γ point alone, Gaussian smearing of 0.02 eV and a dipole correction. Each gas is one molecule in a box, at the same cutoff. Structures were converged on r²SCAN+rVV10's own forces, to 0.03 eV/Å unless a doubt says otherwise, by our optimiser, in which a learned potential only chooses the next point. Each energy is then a single point with a search for lower electronic states, magnetic ones included. The values in HSE06-D3(BJ), rev-vdW-DF2, RPBE and ωB97M-V are such single points on r²SCAN+rVV10's structures, and not those methods' own minima or saddles. RPBE has no dispersion term, so can put a state that dispersion binds, as it does a large adsorbed molecule, far too high.", "search": "Each changed surface was searched with the potential PET-MAD-S 1.6, learned from r²SCAN without spin, with D3(BJ) added, in 288 to 528 relaxations from random starts, short hot dynamics, ligands placed anew and hops of anions. Only forms in which every ligand is whole and bonded to the reacting atom, and no other metal atom has moved by over 1.6 Å, were counted. Those counts include a deeper search, from new starts and with more moves of anions, for the starting surface, the surface with 2 OiPr on its Hf atom and 2 Cl fewer, the surface with 3 OiPr on its Hf atom and 3 Cl fewer and the surface without its Hf atom and 4 Cl. The prepared surface stays the start unless DFT puts another form over 0.1 eV lower. The vacancy was also searched without the limit on moves, which gained 0.1 eV at most. More starts were then made from these states' forms and their relatives' (with other ligands, or more or fewer, on this slab or a like one), and most were first relaxed and ranked with a second learned potential. Such a start led DFT to the given form of [the starting surface], [the surface with 2 OiPr on its Hf atom and 2 Cl fewer] and [the surface with 3 OiPr on its Hf atom and 3 Cl fewer]. This record's counts and times leave out that ranking, and the starts that weren't kept. Molecules' shapes and spins were searched with the learned potential OrbMol-v2. DFT relaxed the lowest one or few of each, and its own lowest is given. A lower form may exist."}, "known_errors": ["This sort missed our check against the temperatures at which chlorosilanes and TiCl₄ begin to etch fluoride powders, which tests only an order. Over 17 cases, the energy of an atom's whole removal from one flat face in r²SCAN+rVV10 put 28 of 38 like pairs (74%) in the measured order, where the mark was 75% and chance gives 50%. Those cases rest on seven slabs, and no other ligand or sort of surface was tested.", "A search with twice the effort and another seed led DFT to a form of one of the changed surfaces over 0.1 eV lower in 11 of 46 repeated cases (by up to 1.33 eV). Those repeats were made without any deeper search. On halides, slabs with 1.5 to 2.1 times the atoms changed 12 cases' energies by 0.076 eV on average (2.1% of their mean size), and by at most 0.22. VASP, on the same structures and where it found the same total moments, changed 26 cases' energies by 0.035 eV on average (1.3% of their mean size), and by at most 0.18. A finer k-mesh changed 24 cases' energies by 0.007 eV on average (0.2% of their mean size), and by at most 0.08.", "With two or more ligands on the atom, one search alone can miss a far lower form. ", "Molecules and crystals passed our check of the changes between like cases, against measured or tabulated enthalpies, which include the vibrations that these energies lack. r²SCAN+rVV10's mean errors, with their shares of the enthalpies' mean size, were 0.17 eV (5%) for 19 sublimations of halides, 0.10 eV (9%) for 13 gaseous dimers and adducts, 0.31 eV (33%) for 9 gas reactions that each exchange two to four F for Cl (half of it from InF₃ alone) and 0.33 eV (35%) for 4 reactions that form gaseous acetylacetonates. In the first two groups its values mostly lie above the enthalpies. On r²SCAN+rVV10's structures the four shares were 4, 8, 50 and 52% in HSE06-D3(BJ); 11, 10, 39 and 46% in rev-vdW-DF2; 43, 42, 41 and 53% in RPBE; 4, 5, 35 and 24% in ωB97M-V.", "Energies are electronic ones, extrapolated to no smearing, with no zero-point, thermal or entropy terms and no spin–orbit coupling. They hold for this slab and coverage, and the slab's size wasn't varied for this case.", "These are differences between minima. No barrier was calculated, nor any decomposition of the ligands, and each gas is the one written molecule, though some would condense or form larger ones."], "doubts": ["Its Cl are crowded, as close as about 3 Å, so taking one off also releases strain."], "values": [{"quantity": "energy to take up the last ligand from its acid", "definition": "[the surface with 2 OiPr on its Hf atom and 2 Cl fewer] + iPrOH → [the surface with 3 OiPr on its Hf atom and 3 Cl fewer] + HCl", "eV": {"r²SCAN+rVV10": 0.07, "HSE06-D3(BJ)": 0.1, "rev-vdW-DF2": 0.03, "RPBE": 0.33, "ωB97M-V": 0.05}, "agreement": "The 4 methods with dispersion agree on the sign, and span 0.07 eV. RPBE, without dispersion, has the same sign as r²SCAN+rVV10."}, {"quantity": "energy for the atom to leave with its ligands", "definition": "[the surface with 3 OiPr on its Hf atom and 3 Cl fewer] → [the surface without its Hf atom and 4 Cl] + HfCl(OiPr)₃", "eV": {"r²SCAN+rVV10": 3.21, "HSE06-D3(BJ)": 3.35, "rev-vdW-DF2": 2.65, "ωB97M-V": 3.52}}, {"quantity": "energy for the atom to leave as its plain halide", "definition": "[the starting surface] → [the surface without its Hf atom and 4 Cl] + HfCl₄", "eV": {"r²SCAN+rVV10": 2.27, "HSE06-D3(BJ)": 2.53, "rev-vdW-DF2": 1.85, "RPBE": 0.02, "ωB97M-V": 2.51}, "agreement": "The 4 methods with dispersion agree on the sign, and span 0.68 eV, or 30% of r²SCAN+rVV10's value."}, {"quantity": "energy of the whole removal from this site", "definition": "[the starting surface] + 3 iPrOH → [the surface without its Hf atom and 4 Cl] + HfCl(OiPr)₃ + 3 HCl", "eV": {"r²SCAN+rVV10": 2.8, "HSE06-D3(BJ)": 3.08, "rev-vdW-DF2": 2.25, "ωB97M-V": 2.94}}], "notes": ["Around the vacancy, 1 of the surface's own O has changed site. That state's energy includes this, on which the methods can differ much."], "states": {"about": "All of these are r²SCAN+rVV10's, unless a key names another method. An atom's number is its place in the cell, and a bonded neighbour is any atom within about 1.3 times the sum of the covalent radii. A slab's gap and edges are those of the whole thin slab at its k-points, surface states and underside included, so they aren't the material's own. Where a molecule has no bound empty level, its LUMO is a state of its box. The dipole is the whole cell's, and is positive where its positive end is on top. Numbers differ from state to state. Positions are those of the reacting atom, its ligands and their bonded neighbours, or of the atoms around a vacancy, with the vacuum along +z.", "each": [{"state": "the starting surface", "formula": "Hf₃₆O₆₀Cl₂₄", "other_starts_relaxed_by_dft_lie_higher_by_eV": [0.72, 0.72, 0.75, 0.76], "bonded_neighbours_Å": {"Hf107": "O104 2.06, Cl109 2.29, Cl110 2.34, Cl120 2.50, Cl114 2.52, Cl116 2.86"}, "bonds_that_tie_it_to_the_surface_Å": {"Hf107": [2.06, 2.5, 2.52, 2.86]}, "bader_charges_e": {"Hf107": 2.5}, "gap_eV": {"r²SCAN+rVV10": 3.55, "HSE06-D3(BJ)": 4.51}, "band_edges_from_the_vacuum_eV": {"r²SCAN+rVV10": {"highest_filled": -7.9, "lowest_empty": -4.36}, "HSE06-D3(BJ)": {"highest_filled": -8.5, "lowest_empty": -4.0}}, "dipole_e_Å": -0.1, "positions_Å": "O104 6.71 9.08 15.71; Hf107 6.29 8.54 17.65; Cl109 7.94 8.76 19.23; Cl110 4.61 7.65 19.00; Cl114 7.03 6.25 16.92; Cl116 3.93 8.69 16.04; Cl120 5.54 10.93 17.63"}, {"state": "the surface with 2 OiPr on its Hf atom and 2 Cl fewer", "formula": "Hf₃₆C₆H₁₄O₆₂Cl₂₂", "other_starts_relaxed_by_dft_lie_higher_by_eV": [0.79, 0.79, 0.81, 1.51, 1.7, 1.71, 1.84], "bonded_neighbours_Å": {"Hf107": "O119 1.85, O104 2.07, O130 2.11, Cl118 2.38, Cl112 2.59, Cl114 2.84"}, "bonds_that_tie_it_to_the_surface_Å": {"Hf107": [2.07, 2.59, 2.84]}, "ligands'_bonds_to_metal_atoms_Å": ["OiPr: O119–Hf107 1.85", "OiPr: O130–Hf101 2.21, O130–Hf107 2.11"], "rise_from_its_starting_place_Å": -0.05, "bader_charges_e": {"Hf107": 2.59, "O119": -1.19, "O130": -1.24, "sum over the ligands": -1.2}, "gap_eV": {"r²SCAN+rVV10": 3.53, "HSE06-D3(BJ)": 4.53}, "dipole_e_Å": 0.5}, {"state": "the surface with 3 OiPr on its Hf atom and 3 Cl fewer", "formula": "Hf₃₆C₉H₂₁O₆₃Cl₂₁", "other_starts_relaxed_by_dft_lie_higher_by_eV": [0.66, 0.67, 0.73, 2.71, 2.92, 2.92, 3.33], "bonded_neighbours_Å": {"Hf107": "O118 1.87, O140 1.91, O104 2.11, O129 2.14, Cl112 2.62, Cl114 2.85"}, "bonds_that_tie_it_to_the_surface_Å": {"Hf107": [2.11, 2.62, 2.85]}, "ligands'_bonds_to_metal_atoms_Å": ["OiPr: O118–Hf107 1.87", "OiPr: O129–Hf101 2.19, O129–Hf107 2.14", "OiPr: O140–Hf107 1.91"], "rise_from_its_starting_place_Å": -0.02, "bader_charges_e": {"Hf107": 2.63, "O118": -1.21, "O129": -1.24, "O140": -1.22, "sum over the ligands": -1.84}, "gap_eV": {"r²SCAN+rVV10": 3.26, "HSE06-D3(BJ)": 4.35}, "band_edges_from_the_vacuum_eV": {"r²SCAN+rVV10": {"highest_filled": -6.47, "lowest_empty": -3.21}, "HSE06-D3(BJ)": {"highest_filled": -7.22, "lowest_empty": -2.86}}, "dipole_e_Å": 0.72, "positions_Å": "Hf101 5.33 10.70 15.05; O104 6.67 9.07 15.60; Hf107 6.27 8.68 17.63; Cl112 7.01 6.28 16.89; Cl114 3.84 8.67 16.12; O118 7.72 8.84 18.79; C119 8.79 8.61 19.71; C120 8.70 7.18 20.22; C121 8.73 9.63 20.82; H122 9.72 8.74 19.14; H123 8.73 6.48 19.39; H124 7.76 7.04 20.77; H125 9.54 6.97 20.89; H126 7.81 9.54 21.39; H127 8.80 10.65 20.43; H128 9.57 9.48 21.51; O129 5.63 10.68 17.22; C130 5.21 11.65 18.23; C131 6.29 11.78 19.28; C132 3.88 11.25 18.83; H133 5.10 12.59 17.70; H134 6.05 12.62 19.94; H135 6.34 10.87 19.90; H136 7.27 11.94 18.84; H137 3.99 10.32 19.39; H138 3.54 12.03 19.51; H139 3.12 11.11 18.06; O140 4.94 7.95 18.79; C141 3.86 7.12 19.19; C142 4.42 5.89 19.88; C143 2.90 7.90 20.08; H144 3.32 6.82 18.29; H145 4.95 6.18 20.79; H146 5.13 5.38 19.22; H147 3.62 5.20 20.15; H148 2.45 8.72 19.54; H149 2.10 7.23 20.41; H150 3.42 8.29 20.96"}, {"state": "iPrOH", "formula": "C₃H₈O", "bonded_neighbours_Å": {"H1": "O2 0.96"}, "bader_charges_e": {"H1": 0.55, "O2": -1.11}}, {"state": "HCl", "formula": "HCl", "bonded_neighbours_Å": {"H1": "Cl2 1.28"}, "bader_charges_e": {"H1": 0.29, "Cl2": -0.29}}, {"state": "the surface without its Hf atom and 4 Cl", "formula": "Hf₃₅O₆₀Cl₂₀", "other_starts_relaxed_by_dft_lie_higher_by_eV": [0.0, 0.34, 0.34, 0.5], "bonded_neighbours_Å": {"Cl115": "Hf94 2.48, Hf101 2.60", "O104": "Hf88 1.93, Hf101 1.98", "Hf101": "O104 1.98, O98 1.98, O77 2.00, O93 2.15, O87 2.29, Cl115 2.60", "Hf94": "O99 2.06, O85 2.11, O82 2.12, O93 2.16, O73 2.22, Cl115 2.48, Cl111 2.68", "Cl108": "Hf59 2.53, Hf89 2.55", "Cl109": "Hf95 2.54, Hf100 2.62", "Hf89": "O105 2.04, O80 2.05, O85 2.20, O83 2.25, O71 2.34, Cl114 2.38, Cl108 2.55", "Hf88": "O104 1.93, O84 2.08, O92 2.14, O79 2.20, O72 2.24, O87 2.26, Cl113 2.69"}, "gap_eV": {"r²SCAN+rVV10": 3.48, "HSE06-D3(BJ)": 4.45}, "dipole_e_Å": 0.34, "positions_Å": "Hf88 2.24 9.04 14.48; Hf89 7.80 5.41 14.71; Hf94 8.46 9.37 14.71; Hf101 5.12 10.62 14.81; O104 3.85 9.27 15.52; Cl108 5.81 6.82 13.96; Cl109 3.71 5.14 16.27; Cl115 6.57 9.03 16.29"}, {"state": "HfCl(OiPr)₃", "formula": "HfC₉H₂₁O₃Cl", "bonded_neighbours_Å": {"Hf1": "O3 1.90, O14 1.90, O25 1.90, Cl2 2.37"}, "bader_charges_e": {"Hf1": 2.58, "Cl2": -0.7, "O3": -1.25, "O14": -1.25, "O25": -1.25}, "homo_lumo_gap_eV": {"r²SCAN+rVV10": 6.25, "HSE06-D3(BJ)": 6.77}, "positions_Å": "Hf1 10.32 10.67 10.51; Cl2 12.60 10.25 10.00; O3 9.30 9.09 10.24; C4 8.44 7.99 10.40; C5 7.01 8.49 10.57; C6 8.90 7.16 11.58; H7 8.50 7.39 9.49; H8 6.72 9.10 9.72; H9 6.94 9.10 11.48; H10 6.32 7.66 10.66; H11 8.85 7.75 12.50; H12 9.94 6.84 11.44; H13 8.28 6.27 11.70; O14 10.15 11.21 12.32; C15 9.78 11.51 13.65; C16 10.74 10.82 14.60; C17 8.34 11.10 13.88; H18 9.87 12.60 13.78; H19 11.77 11.12 14.39; H20 10.66 9.74 14.49; H21 10.51 11.08 15.64; H22 8.24 10.02 13.75; H23 7.68 11.59 13.17; H24 8.02 11.35 14.89; O25 9.64 12.05 9.38; C26 8.81 12.76 8.49; C27 7.47 12.05 8.35; C28 9.51 12.93 7.16; H29 8.64 13.76 8.93; H30 7.63 11.05 7.93; H31 7.00 11.94 9.33; H32 6.80 12.60 7.70; H33 9.69 11.95 6.71; H34 8.91 13.52 6.47; H35 10.48 13.42 7.30"}, {"state": "HfCl₄", "formula": "HfCl₄", "bonded_neighbours_Å": {"Hf1": "Cl5 2.30, Cl4 2.30, Cl2 2.30, Cl3 2.30"}, "bader_charges_e": {"Hf1": 2.39, "Cl5": -0.6}}]}, "run_times": ["r²SCAN+rVV10 relaxation in our DFT code, with the learned potential PET-MAD choosing the steps, 33 runs (115 to 150 atoms): 49 to 586 s each on 16 vCPUs (AMD EPYC, AMD EPYC 9755, Intel Xeon).", "r²SCAN+rVV10 single point in our DFT code, with a search for lower electronic states, 33 runs (115 to 150 atoms): 109 to 843 s each on 16 vCPUs (AMD EPYC, AMD EPYC 9755, Intel Xeon, Intel Xeon 6975P-C).", "search for low forms with the learned potential PET-MAD and D3(BJ), 8 runs (115 to 150 atoms): 2,183 to 4,428 s each on 16 vCPUs (AMD EPYC, Intel Xeon).", "search for low forms with the learned potential PET-MAD and D3(BJ), 3 runs (115 to 120 atoms): 1,703 to 2,134 s each on 32 vCPUs (AMD EPYC, Intel Xeon).", "rev-vdW-DF2 single point in our DFT code, with a search for lower electronic states, 5 runs (115 to 150 atoms): 59 to 224 s each on 16 vCPUs (AMD EPYC, AMD EPYC 9755).", "RPBE single point in our DFT code, with a search for lower electronic states, 5 runs (115 to 150 atoms): 42 to 154 s each on 16 vCPUs (AMD EPYC, AMD EPYC 9755).", "HSE06-D3(BJ) single point in our DFT code, with a search for lower electronic states, 3 runs (120 to 150 atoms): 22 to 26 s each on one H100.", "ωB97M-V single point in our DFT code, with a search for lower electronic states, 3 runs (120 to 150 atoms): 70 to 89 s each on one H100.", "search for a molecule's low forms with the learned potential OrbMol-v2, 4 runs (2 to 35 atoms): 9 to 216 s each on 8 vCPUs (AMD EPYC, Intel Xeon).", "r²SCAN+rVV10 relaxation of a molecule in our DFT code, with the learned potential OrbMol-v2 choosing the steps, 4 runs (2 to 35 atoms): 13 to 179 s each on 16 vCPUs (AMD EPYC, Intel Xeon).", "r²SCAN+rVV10 single point of a molecule in our DFT code, with a search for lower electronic states, 3 runs (2 to 12 atoms): 37 to 41 s each on 8 vCPUs (AMD EPYC).", "rev-vdW-DF2 single point of a molecule in our DFT code, with a search for lower electronic states, 3 runs (2 to 12 atoms): 21 to 24 s each on 8 vCPUs (AMD EPYC).", "RPBE single point of a molecule in our DFT code, with a search for lower electronic states, 3 runs (2 to 12 atoms): 9 to 14 s each on 8 vCPUs (AMD EPYC).", "HSE06-D3(BJ) single point of a molecule in our DFT code, with a search for lower electronic states, 2 runs (2 to 12 atoms): 17 to 32 s each on 8 vCPUs (AMD EPYC).", "a run of our DFT code that needed more memory (12 atoms): 41 s on 8 vCPUs (AMD EPYC).", "ωB97M-V single point of a molecule in our DFT code, with a search for lower electronic states, 2 runs (5 to 12 atoms): 16 s each on one H200.", "ωB97M-V single point of a molecule in our DFT code, with a search for lower electronic states (2 atoms): 60 s on 8 vCPUs (AMD EPYC).", "HSE06-D3(BJ) single point in our DFT code, with a search for lower electronic states (115 atoms): 23 s on one H200.", "ωB97M-V single point in our DFT code, with a search for lower electronic states (115 atoms): 60 s on one H200.", "r²SCAN+rVV10 single point of a molecule in our DFT code, with a search for lower electronic states (35 atoms): 99 s on 16 vCPUs (AMD EPYC).", "rev-vdW-DF2 single point of a molecule in our DFT code, with a search for lower electronic states (35 atoms): 213 s on 16 vCPUs (Intel Xeon).", "RPBE single point of a molecule in our DFT code, with a search for lower electronic states (35 atoms): 62 s on 16 vCPUs (Intel Xeon).", "HSE06-D3(BJ) single point of a molecule in our DFT code, with a search for lower electronic states, 2 runs (5 to 35 atoms): 12 to 14 s each on one H100.", "ωB97M-V single point of a molecule in our DFT code, with a search for lower electronic states (35 atoms): 34 s on one H100.", "HSE06-D3(BJ) single point in our DFT code, with a search for lower electronic states (115 atoms): 547 s on 16 vCPUs (AMD EPYC).", "ωB97M-V single point in our DFT code, with a search for lower electronic states (115 atoms): 2,744 s on 16 vCPUs (AMD EPYC)."]}